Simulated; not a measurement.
{"formula": "CrXeF6", "space_group": "P2_1/c", "property": "Bader charges", "method": {"name": "r²SCAN+U+rVV10 (U = 1 eV on Cr), with Bader's analysis of the density", "program": "our DFT code", "known_error": "In our tests on over 100 crystals, our DFT code's and VASP's mean charges of an element differed by 0.01 e in the median, and by about 0.3 e at most, in perchlorates, where our DFT code's match a calculation with all the electrons."}, "notes": ["Sites are numbered by element in the order of the structure's list, and are given only where an element's atoms differ by 0.05 e or more.", "A Bader charge is not an oxidation state: in a salt it's usually smaller, and in an alloy it also counts how the atoms share the space.", "Our own script averages the atoms' charges, and gives any maximum of the density on a bond between two like atoms of a non-metal or metalloid to those atoms.", "The values leave out spin–orbit coupling.", "The remaining notes are on the crystal's structure and ground state.", "In our tests on five chlorides and bromides, the gap in r²SCAN with a U was up to 1.5 eV too narrow. We have tested no fluoride, whose gap may be several eV too narrow.", "r²SCAN+U+rVV10 can choose the wrong magnetic order, or give one to a crystal that really has none."], "structure": {"cell": {"a": 7.339, "b": 7.192, "c": 12.325, "beta": 126.73}, "sites": [["Cr", "4e", 0.0119, 0.0942, 0.259], ["Xe", "4e", 0.3801, 0.6544, 0.6126], ["F", "4e", 0.0316, 0.1524, 0.8104], ["F", "4e", 0.1037, 0.1553, 0.1602], ["F", "4e", 0.1593, 0.549, 0.1887], ["F", "4e", 0.2715, 0.0475, 0.4087], ["F", "4e", 0.2953, 0.6488, 0.4147], ["F", "4e", 0.4744, 0.6508, 0.7973]], "relaxed_in": "r²SCAN+U+rVV10 (U = 1 eV on Cr)", "starting_structure": "a measured one from the Crystallography Open Database"}, "values": {"mean_charges_e": {"Cr": 2.31, "Xe": 1.29, "F": -0.6}, "charges_of_unlike_sites_e": {"F1": -0.68, "F2": -0.61, "F3": -0.59, "F4": -0.54, "F5": -0.64, "F6": -0.54}, "mean_basin_volumes_Å3": {"Cr": 6.5, "Xe": 31.5, "F": 14.6}}, "ground_state": {"method": "r²SCAN+U+rVV10", "program": "our DFT code", "energy_above_hull_meV_per_atom": 4, "magnetic_order": "antiferromagnetic"}, "notes_on_the_results": {"notes": ["The basins leave out 4% of the cell, where the density is under 0.001 electrons per bohr³.", "The remaining notes are on the crystal's structure and ground state.", "Its volume ends 5% smaller than in the measured structure from which it began. The calculation leaves out thermal and zero-point expansion."]}, "run_times": {"this_property": ["Our DFT code, r²SCAN+U+rVV10 single point with Bader charges (32 atoms, 72 k-points, spin-polarised): 2.0 min on 16 vCPUs (AMD EPYC)."]}}